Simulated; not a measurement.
{"formula": "Mg3SiO4F2", "space_group": "Pnma", "property": "lattice thermal conductivity", "of": {"temperature_K": 300}, "method": {"name": "the phonons' Boltzmann equation with three-phonon, four-phonon and isotope scattering, and wave-like tunnelling between branches, on forces from r²SCAN", "program": "The DFT code, phono3py 4.13 and FourPhonon 1.3, with our own scripts for the force constants", "known_error": "In our test of r²SCAN near 300 K on 44 crystals that are bonded in three dimensions, it lay typically 13% above single crystals' measured values and 50% above polycrystals', and one in ten was off by a factor of 2."}, "notes": ["The conductivity is a mean over directions, for the perfect lattice as it is at 0 K, whether or not that survives to this temperature.", "The force constants were fitted to the forces in 36 randomly displaced supercells, with Born charges found by perturbation theory with r²SCAN.", "The strongest bonds set the cubic forces' share, which says little of a loosely held atom.", "The carriers' medians are weighted by the heat that each mode carries, and that of the free path needn't be the product of the other two. These medians follow whichever modes still carry the heat, so more scattering can raise them.", "Branches are counted from the lowest at each wavevector.", "The phonons' mesh has 105 wavevectors, and a listed mode's share of the heat is that of all its equivalent wavevectors together. The modes nearest Γ also stand for the longer waves that the mesh misses, so their shares, and those of the lowest frequencies, depend on the mesh.", "Tunnelling between branches is in the conductivity, and is left out of the shares of the heat and of the medians.", "The grains' walls are taken to scatter every phonon. The values by axis within one grain have the bulk crystal's tunnelling.", "An element's sites are numbered in the order in which the structure lists them.", "Wavevectors q are in the reciprocal axes of the conventional cell.", "The remaining notes are on the crystal's structure and ground state.", "The gap in r²SCAN is typically 20 to 30% too narrow, by our tests."], "values": {"conductivity_W_per_m_K": 9.3, "conductivity_by_axis_W_per_m_K": {"a": 8.3, "b": 9.0, "c": 10}, "isotopically_pure_conductivity_W_per_m_K": 9.4, "conductivity_in_100_nm_grains_W_per_m_K": 6.4, "conductivity_by_axis_within_one_100_nm_grain_W_per_m_K": {"a": 5.7, "b": 6.3, "c": 7.2}, "frequency_below_which_heat_is_carried_in_100_nm_grains_cm-1": {"50%": 114, "90%": 246}, "percent_of_heat_by_the_lowest_three_branches_in_100_nm_grains": 54, "lattice_thermal_diffusivity_mm2_per_s": 3.3, "isochoric_heat_capacity_MJ_per_m3_K": 2.81, "heat_carriers": {"median_free_path_nm": 37, "median_speed_km_per_s": 4.4, "median_lifetime_ps": 7.4, "percent_of_heat_capacity_that_carries_half_the_heat": 0.82}, "frequency_below_which_heat_is_carried_cm-1": {"50%": 100, "90%": 205}, "percent_of_heat_by_frequency_cm-1": {"0 to 100": 49, "100 to 150": 31, "150 to 200": 9, "200 to 250": 4, "250 to 300": 2, "over 300": 5}, "percent_of_heat_by_branch": {"1": 20, "2": 26, "3": 19, "4": 7, "5": 7, "6": 3, "7 to 120": 19}, "modes_that_carry_the_most_heat": [{"branch": 3, "at": "q = (0, 0, 1/7)", "equivalent_wavevectors": 2, "frequency_cm-1": 89, "speed_km_per_s": 8.5, "lifetime_ps": 16, "percent_of_heat": 4.8}, {"branch": 2, "at": "q = (0, 1/5, 1/7)", "equivalent_wavevectors": 4, "frequency_cm-1": 62, "speed_km_per_s": 4.8, "lifetime_ps": 27, "percent_of_heat": 4.2}, {"branch": 3, "at": "q = (0, 1/5, 0)", "equivalent_wavevectors": 2, "frequency_cm-1": 61, "speed_km_per_s": 7.8, "lifetime_ps": 21, "percent_of_heat": 3.7}, {"branch": 2, "at": "q = (1/3, 1/5, 1/7)", "equivalent_wavevectors": 8, "frequency_cm-1": 81, "speed_km_per_s": 4.5, "lifetime_ps": 14, "percent_of_heat": 3.5}, {"branch": 2, "at": "q = (1/3, 0, 1/7)", "equivalent_wavevectors": 4, "frequency_cm-1": 74, "speed_km_per_s": 4.7, "lifetime_ps": 21, "percent_of_heat": 3.5}, {"branch": 3, "at": "q = (1/3, 0, 0)", "equivalent_wavevectors": 2, "frequency_cm-1": 87, "speed_km_per_s": 7.7, "lifetime_ps": 11, "percent_of_heat": 3.2}, {"branch": 4, "at": "q = (1/3, 1/5, 0)", "equivalent_wavevectors": 4, "frequency_cm-1": 102, "speed_km_per_s": 7.2, "lifetime_ps": 7.5, "percent_of_heat": 2.9}, {"branch": 5, "at": "q = (1/3, 1/5, 1/7)", "equivalent_wavevectors": 8, "frequency_cm-1": 131, "speed_km_per_s": 7.0, "lifetime_ps": 4.1, "percent_of_heat": 2.5}], "heat_capacity_weighted_anharmonic_linewidth_percent_of_frequency": 1.3, "cubic_forces_at_classical_thermal_displacements_percent_of_harmonic": 14, "four_phonon_percent_of_heat_carrying_phonons_scattering": 4, "tunnelling_percent_of_conductivity": 7}, "structure": {"cell": {"a": 10.248, "b": 8.718, "c": 4.707}, "sites": [["Mg", "4c", 0.0933, 0.25, 0.0065], ["Mg", "8d", 0.1328, 0.5698, 0.51], ["Si", "4c", 0.2802, 0.25, 0.5806], ["O", "4c", 0.279, 0.25, 0.2378], ["O", "4c", 0.4261, 0.25, 0.7226], ["O", "8d", 0.2086, 0.103, 0.7325], ["F", "8d", 0.0331, 0.0846, 0.2732]], "relaxed_in": "r²SCAN", "starting_structure": "a measured one from the Crystallography Open Database"}, "ground_state": {"method": "r²SCAN", "program": "dft", "energy_above_hull_meV_per_atom": 0, "magnetic_order": "none"}, "notes_on_the_results": {"notes": ["The conductivity would be 4% higher without four-phonon scattering, and unchanged in the relaxation-time approximation.", "Our own correction for the longest sound waves, which phono3py's mesh samples poorly, gives 17% of the conductivity.", "Tunnelling isn't calculated again for the mean values without four-phonon scattering, with one isotope of each element and in grains, but is held at 0.69 W/(m K).", "By the fitted force constants, the lowest optical mode at Γ is 111 cm⁻¹, moving the atoms mostly along b, with 40% of its kinetic energy on O (26% on O3), 35% on Mg (31% on Mg2) and 20% on Si; and the lowest mode of the waves that double the cell, at q = (1/2, 0, 0), is 68 cm⁻¹, moving the atoms mostly along b, with 36% of its kinetic energy on Mg (26% on Mg2 and 10% on Mg1), 33% on O (18% on O3), 15% on F and 15% on Si.", "A separate calculation of its harmonic spectrum, by frozen waves, found no imaginary mode at its own wavevectors."]}, "run_times": {"this_property": ["Drawing of randomly displaced supercells: 3 s on 4 vCPUs (AMD EPYC).", "r²SCAN single point, 40 runs: from 12 s (200 atoms, 1 k-point) to 47 s (200 atoms, 4 k-points) on 16 vCPUs (AMD EPYC), summing to 16 min.", "r²SCAN DFPT permittivity and Born charges with their ground state (40 atoms, 24 k-points, further k-points of its own for the field's response): 28 s on 16 vCPUs (AMD EPYC).", "phono3py and FourPhonon, phonon Boltzmann transport with three-phonon scattering and randomly sampled four-phonon processes, after a fit of force constants to given forces (40 atoms, 105 three-phonon q-points): 7.8 min on 16 vCPUs (AMD EPYC).", "Together these used 6.4 vCPU-hours."]}}